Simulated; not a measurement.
{"formula": "ZnSiN2", "space_group": "Pna2_1", "property": "point defect", "of": {"defect": "Li on Zn's site"}, "method": {"name": "DD-RSH-CAM supercell at one k-point, with the atoms relaxed from where r²SCAN left them after a search in PBEsol, and corrected for its size, with r²SCAN's changes of energy in a larger supercell of 160 atoms", "program": "VASP 6.6.1, with our DFT code for the band gap and the permittivities, and pydefect 0.10.1 for the correction", "known_error": "Four deep acceptors' levels were 0.4 to 1.2 eV deeper than measured; those tests had no larger supercell and no relaxation in the hybrid."}, "notes": ["Charges from +1 to −1 were calculated, in a supercell of 64 atoms whose images lie 9.6 Å apart. There, at one mean-value k-point, away from Γ, VASP relaxed 19 defect structures with PBEsol, and then, with r²SCAN, the best at each charge that the defect held. A relaxation stops, often at its first step in the second functional, once it is predicted to gain under 4 meV more in the first or 8 meV in the second, and that gain is counted. One that runs out of steps may have up to 50 meV left. The size correction (after Kumagai and Oba) uses a static permittivity of 9.0 to 9.8 by axis.", "Only the nearest neighbours are listed, so longer bonds may be left out.", "The remaining notes are on the crystal's structure and ground state.", "The gap in r²SCAN is typically 20 to 30% too narrow, by our tests."], "structure": {"cell": {"a": 5.235, "b": 6.254, "c": 5.022}, "sites": [["Zn", "4a", 0.0836, 0.1245, 0], ["Si", "4a", 0.0727, 0.6251, 0.001], ["N", "4a", 0.0555, 0.5988, 0.3469], ["N", "4a", 0.1077, 0.1519, 0.4055]], "relaxed_in": "r²SCAN", "starting_structure": "a calculated one from the Materials Project"}, "values": {"host_band_gap_eV": 5.49, "stable_charges": [0, -1], "further_charges_may_be_stable": true, "transition_levels": [{"charges": "0/-1", "above_valence_band_eV": 1.2, "below_conduction_band_eV": 4.3}], "capture_of_a_carrier": {"charge_before": 0, "captures": "electron", "zero_phonon_line_eV": 4.3, "relaxation_energy_eV": 0.99, "mean_phonon_energy_meV": 77, "huang_rhys_factor": 12.9, "classical_barrier_to_nonradiative_capture_eV": 2.76, "emission_peak_if_radiative_eV": 3.31, "emission_width_at_300_K_eV": 0.68}}, "ground_state": {"method": "r²SCAN", "program": "our DFT code", "energy_above_hull_meV_per_atom": 0, "magnetic_order": "none"}, "notes_on_the_results": {"notes": ["VASP then relaxed the perfect cell and four of the defect's structures in DD-RSH-CAM, on the same lattice. The perfect cell's atoms moved by up to 0.02 Å, which gained 0.09 eV, and the defect's structures were given the same moves beforehand. The valence-band top is the perfect cell's highest level, moved by r²SCAN's step from its k-point to the true top. The gap of 5.49 eV is DD-RSH-CAM's by our DFT code on r²SCAN's structure, less the 0.06 eV by which relaxing narrowed it at the cell's k-point. DD-RSH-CAM's share of exact exchange falls from 100% at short range to 21% at long range, which is the inverse of the crystal's electronic permittivity, and is half way between at 0.3 Å.", "With r²SCAN, VASP also relaxed the states that are stable or nearly so in a larger supercell, of 160 atoms whose images lie 12.5 Å apart, and corrected them likewise. That changed their energies by −0.01 eV at 0 and 0.00 eV at −1. DD-RSH-CAM wasn't run in that cell, and its energies at those charges are given the same changes.", "As the Fermi level rises through the gap, the defect's charge goes from 0 to −1. (0/−1) lies 1.20 eV above the valence-band top and 4.30 eV below the conduction-band bottom. No positive state was found to be stable in the gap (but no starting structure put a second hole into the first one's distortion).", "Counting from the valence-band top, the study from r²SCAN's energies, in HSE06's gap of 4.9 eV, has (0/−1) at 0.79 eV. That puts (0/−1) 4.06 eV below HSE06's conduction-band bottom. That study's energy at a charge of 0 isn't plain r²SCAN's, whose self-interaction tends to spread a carrier. The trapped hole's energy is taken from its orbital, as calculated in the same structure without that carrier.", "At a charge of −1, it has 4 N at 2.05 to 2.11 Å, where Zn had 4 N at 2.04 to 2.06 Å. At a charge of 0, with one unpaired electron and 72% of the atoms' spin on one N, it has 3 N at 2.00 Å, where Zn had 4 N at 2.04 to 2.06 Å (of which 1 N is now 2.56 Å away), and lies 0.3 Å off the site.", "The defect's own relaxation in DD-RSH-CAM gained 0.02 eV at +1, 0.03 eV at 0 and 0.00 eV at −1. With self-interaction taken out, the study in r²SCAN traps a hole 0.79 eV from the valence-band top, at a charge of 0. Methods can differ by half an eV or more on such a carrier, even on one structure.", "At a charge of 0 the defect can capture an electron from the conduction-band bottom, which frees 4.30 eV. The atoms then move, by 1.6 amu^½ Å in mass-weighted distance, and give 0.99 eV to phonons, so the emission peaks at 3.31 eV. Of that relaxation, 0.20 eV is the correction for the cell's size, mostly for the ions' polarisation beyond it. The motion and its forces are only those within the cell. By the forces that set off that motion, the phonons' mean energy is 77 meV, and so the Huang–Rhys factor is 13. That makes the band 0.65 eV wide at half its height in the cold, and 0.68 eV at 300 K. The two states' parabolas cross 2.8 eV up, which is the classical barrier to capture without light. Any error in DD-RSH-CAM's gap passes into these energies. Stiff modes rule the phonons' mean energy, so the Huang–Rhys factor is a lower bound. This hybrid's light wasn't checked against measurement."]}, "run_times": {"this_property": ["Our DFT code, r²SCAN DFPT permittivity and Born charges with their ground state (16 atoms, 72 k-points, further k-points of its own for the field's response): 11 s on 16 vCPUs (AMD EPYC).", "Our DFT code, RPA@r²SCAN dielectric matrix at one q-point with its ground state (16 atoms, 4 k-points, 686 empty bands, 150 eV screening cutoff): 15 s on 16 vCPUs (AMD EPYC).", "Our DFT code, DD-RSH-CAM single point (16 atoms, 36 k-points): 24 s on 16 vCPUs (AMD EPYC).", "Our DFT code, DD-RSH-CAM's screened stand-in single point with band energies (16 atoms, 36 k-points, bands at 8 k-points): 1.9 min on 16 vCPUs (Intel Xeon).", "Our DFT code, r²SCAN single point (16 atoms, 72 k-points): 8 s on 4 vCPUs (Intel Xeon 6975P-C).", "Our DFT code, HSE06 single point with band energies (16 atoms, 36 k-points, bands at 8 k-points): 66 s on 16 vCPUs (AMD EPYC).", "Our DFT code, r²SCAN single point with band energies (16 atoms, 108 k-points, bands at 4 k-points): 10 s on 4 vCPUs (AMD EPYC).", "Our DFT code, r²SCAN DFPT Γ-point phonons, permittivity and Born charges with their ground state (16 atoms, 72 k-points, further k-points of its own for the field's response): 4 s on one H100 GPU.", "pydefect, finite-size charge corrections, 28 runs: 2 to 3 s each on 4 vCPUs, summing to 58 s.", "Its runs, timed or not, include those on the perfect crystal, and the semilocal search for the defect's structures."]}}